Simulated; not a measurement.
{"formula": "Bi6HfO8(PO4)2", "space_group": "C2", "property": "point defect", "of": {"defect": "Hf on Bi's site", "site": ["Bi", "4c", 0.1654, 0.4974, 0.6786]}, "method": {"name": "HSE06 supercell at one k-point, with the atoms held where r²SCAN left them after a search in PBEsol, and corrected for its size", "program": "VASP 6.6.1, with our DFT code for the band gap and the permittivities, and pydefect 0.10.1 for the correction"}, "notes": ["Each charge's spin was chosen at a k-point that splits degenerate levels, and in PBEsol unless another came close there, so a higher one may be the true one. Only the nearest neighbours are listed, so longer bonds may be left out.", "In such a compound of Bi, HSE06's gap may be too wide as well as too narrow, and the levels' depths err with it.", "The remaining notes are on the crystal's structure and ground state.", "With spin–orbit coupling a gap in r²SCAN is usually too narrow, so it needn't be nearer the real one than the gap without."], "caution": "Some of these results are doubtful; see the notes after them.", "values": {"host_band_gap_eV": 4.11, "stable_charges": null, "transition_levels": [{"charges": "+1/-1", "above_valence_band_eV": null, "below_conduction_band_eV": null}]}, "structure": {"cell": {"a": 15.581, "b": 5.458, "c": 11.429, "beta": 132.78}, "sites": [["Bi", "4c", 0.0089, 0, 0.3503], ["Bi", "4c", 0.1654, 0.4974, 0.6786], ["Bi", "4c", 0.1799, 0.5556, 0.0174], ["Hf", "2a", 0, 0.9827, 0], ["P", "4c", 0.1326, 0.4794, 0.2774], ["O", "2b", 0, 0.2493, 0.5], ["O", "2b", 0, 0.7638, 0.5], ["O", "4c", 0.0507, 0.6972, 0.166], ["O", "4c", 0.0683, 0.2427, 0.172], ["O", "4c", 0.1383, 0.4644, 0.4144], ["O", "4c", 0.1465, 0.7367, 0.8189], ["O", "4c", 0.1474, 0.2304, 0.8142], ["O", "4c", 0.1529, 0.9294, 0.058], ["O", "4c", 0.2486, 0.5017, 0.318]], "relaxed_in": "r²SCAN", "starting_structure": "a guess, made by putting other elements into another crystal's structure, and relaxing or resizing it with learned potentials"}, "ground_state": {"method": "r²SCAN", "program": "our DFT code", "energy_above_hull_meV_per_atom": 0, "magnetic_order": "none"}, "notes_on_the_results": {"notes": ["Charges from +1 to −1 were calculated, in a supercell of 75 atoms whose images lie 11.3 Å apart. There, at one mean-value k-point, away from Γ, VASP relaxed 13 defect structures with PBEsol, and then, with r²SCAN, the best at each charge that the defect held. A relaxation stops, often at its first step in the second functional, once it is predicted to gain under 4 meV more in the first or 8 meV in the second, and that gain is counted. One that runs out of steps may have up to 50 meV left. The size correction (after Kumagai and Oba) uses a static permittivity of 19 to 47 by axis. Of three sites it is on the one that is lowest at a charge of +1, by 0.19 and 1.03 eV in PBEsol. Its other charges were started only there, and on another site its levels may differ.", "VASP then ran HSE06 on three of the defect's structures and on the perfect cell, with the atoms held. Those are the states that were stable in r²SCAN or might become so, with any other spin that lay lowest in PBEsol but that neither of the two could hold, and the hybrid hasn't tested any other charge. The valence-band top is the perfect cell's highest level, moved by r²SCAN's step from its k-point to the true top, and the gap of 4.1 eV is HSE06's by our DFT code. These values leave out spin–orbit coupling, which narrows the ground state's gap by 0.35 eV.", "As the Fermi level rises through the gap, the defect's charge seems to go from +1 to −1. (+1/−1) isn't settled: at a charge of 0, the study in r²SCAN, with self-interaction taken out, traps its electron, and the hybrid binds it less than that study does, and by under 0.6 eV if at all, on a structure from that study. Whatever that state's energy, the charges +1 and −1 cross 3.98 eV above the valence-band top and 0.13 eV below the conduction-band bottom, so the donor level is at least that deep. The charge of −1 may not be stable at all, since the state at a charge of 0 may lie lower.", "Counting from the valence-band top, the study from r²SCAN's energies, in the same gap, has (+1/0) at 3.76 eV. That study's energy at a charge of 0 isn't plain r²SCAN's, whose self-interaction tends to spread a carrier. The trapped electron's energy is taken from its orbital, as calculated in the same structure without that carrier.", "At a charge of +1, it has 6 O at 2.01 to 2.30 Å, where Bi had 5 O at 2.24 to 2.40 Å, and lies 0.3 Å off the site, and one O atom has moved 0.8 Å towards the defect's site. At a charge of −1, it has 6 O at 1.98 to 2.36 Å, where Bi had 5 O at 2.24 to 2.40 Å, and 2 O atoms have moved 0.8 Å towards the defect's site.", "With self-interaction taken out, the study in r²SCAN traps an electron 0.36 eV from the conduction-band bottom, at a charge of 0. Methods can differ by half an eV or more on such a carrier, even on one structure.", "Where Hf has a partly filled d or f shell, its levels are less sure, since its structures and spins come from semilocal functionals, and a hybrid too can misplace such a shell. At a charge of −1 the extra electrons spread widely from each of the search's usual starting structures that settled in PBEsol, whose conduction band lies too low. So four distorted starting structures were relaxed again at a k-point where that band lies 0.42 eV higher. The lowest structure that kept those electrons localised was relaxed in r²SCAN at the usual k-point, and kept them there too.", "These further numbers aren't settled. A state at a charge of 0 isn't counted, since a carrier is bound less than in r²SCAN with its self-interaction taken out. If it is counted, then by HSE06's own states, at +1, 0 and −1, the metastable (+1/0) lies 0.04 eV below the conduction-band bottom.", "No starting structure put a second electron into the first one's distortion, so a state with two may lie lower than any here, which would deepen its level or add one.", "The remaining notes are on the crystal's structure and ground state.", "Without spin–orbit coupling, a wide gap in r²SCAN of an oxide of Bi is typically within about 10% of the measured edge of absorption."], "on_the_method": {"known_error": "This sort of defect wasn't checked systematically, but donors' levels deeper than 0.1 eV were 0.3 eV from measured ones on average, and anion vacancies' 0.5 eV."}}, "run_times": {"this_property": ["Our DFT code, r²SCAN single point (25 atoms, 24 k-points): 18 s on 4 vCPUs (AMD EPYC).", "Our DFT code, HSE06 single point with band energies (25 atoms, 24 k-points, bands at 1 k-point): 2.7 min on 16 vCPUs (AMD EPYC).", "Our DFT code, r²SCAN single point with band energies (25 atoms, 72 k-points, bands at 4 k-points): 15 s on 16 vCPUs (AMD EPYC).", "Our DFT code, r²SCAN DFPT Γ-point phonons, permittivity and Born charges with their ground state (25 atoms, 24 k-points, further k-points of its own for the field's response): 1.8 min on 16 vCPUs (AMD EPYC).", "Our DFT code, r²SCAN DFPT Γ-point phonons with their ground state (25 atoms, 120 k-points): 4.3 min on 16 vCPUs (AMD EPYC).", "pydefect, finite-size charge corrections, 23 runs: 2 to 3 s each on 4 vCPUs, summing to 53 s.", "Its runs, timed or not, include those on the perfect crystal, and the semilocal search for the defect's structures."]}}